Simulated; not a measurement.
{"compound": "Mg(C7H19Si2)2(C4H10O)", "formula": "C18H48MgOSi4", "g_per_mol": 417.2, "ligands_with_charges_guessed_from_their_bond_lengths": {"C7H19Si2": "C[Si](C)(C)[CH-][Si](C)(C)C, bound by 1 C", "C4H10O": "CCOCC, bound by 1 O"}, "crystal": "The start is a measured structure (at 173 K, Avent et al., 2004, doi:10.1039/b316695n; COD 7013963). As it's used here, it's in C222_1 and is made of molecules, with 2 C18H48MgOSi4 in a primitive cell.", "method": "Plane-wave PAW DFT in VASP 6.6.1, at 520 eV, without spin–orbit coupling. rev-vdW-DF2 relaxed the crystal, with its cell and in its starting symmetry unless a mode at Γ proved clearly unstable, and the free molecule. r²SCAN-D4, r²SCAN+rVV10 and, in all but the dearest crystals, PBE0-D4 are single points on those structures. The compound is taken to stay this crystal and to evaporate whole: melting, other crystal forms, the loss of a ligand and decomposition weren't calculated, so a value doesn't show that it can be sublimed. Each molecule is in a cube that keeps it over 9 Å from its images, with a dipole correction. The crystal's k-mesh is 2×2×1 for its energies, in a primitive cell of 9.6×9.6×16.9 Å, and repeats over at least 10.5 Å for its relaxation. PBE0's exact exchange is cut off at 7 Å in both phases. No larger or smaller molecule was tried in the vapour. Its vibrations weren't calculated, so it has no vapour pressure, and the crystal's stability is untested.", "known_errors": ["In a check against measurements, rev-vdW-DF2 met our marks for enthalpies and temperatures, but missed our mark for changes between like compounds. They're mostly halides, carbonyls, cyclopentadienyls and β-diketonates, with no amide or alkoxide. Some vibrations, single points and gases' shapes were redone after its first scores.", "On 69 measured crystals the enthalpy's mean error was 13% in rev-vdW-DF2, 13% in r²SCAN-D4, 19% in r²SCAN+rVV10 and 11% in PBE0-D4, with biases of +8%, +3%, +17% and +3%. Part of that is the measurements', as two of one compound differ by 13% on average, in the 39 that have several. In rev-vdW-DF2 the change between 92 like pairs was off by 14 kJ/mol (81% of its mean size), with the right sign in 40 of the 53 changes of 10 kJ/mol or more.", "On 29, the kelvins at which a measured pressure is reached were off by 8%, 12%, 8% and 12%, in that order of methods, and the pressures by a mean 1.0, 1.6, 1.0 and 1.7 powers of ten. For the 16 metal-organics, hypothetical packings included, log10 of the calculated pressure over the measured one averaged +1.2, +1.9, +0.1 and +2.4, and 9 M(acac)3's entropies of sublimation were 12 to 20% too high, which r²SCAN+rVV10's high enthalpies offset.", "Hypothetical packings were off by 24% in 25 enthalpies and 15% in 6 temperatures, in rev-vdW-DF2. The worst temperature, ZrBr4's, was off by -44%.", "A second DFT program, our DFT code, repeated 44 early crystals' static energies on the same structures. It differed by a mean 1.5% in r²SCAN+rVV10, but was always lower in rev-vdW-DF2: by 4 to 7% for compounds with carbon, and by up to 18% for halides.", "In small crystals, 680 eV (six tested) or finer grids (five) moved the static energies by 0.6% at most. Another 3 Å on the least vacuum and the mesh's least repeat (eleven) moved them by up to 0.3%, or 2% in SbI3. A larger cell for the vibrations moved six crystals' entropies by up to 1.6%, and their lowest optical modes by up to 7%, but in 39 whose first cell had forces of over 0.04 eV/Å it moved the entropy by up to 6%, and in 17 of those a low mode by 10 to 58%. ", "For a random 30 early molecules of over 35 atoms, a longer search of the gas's shapes, from another seed, gained at most 0.6 kJ/mol (0.3% of the static energy). "], "spin": {"net_unpaired_electrons": "0", "about": "No other spin of the crystal's own molecule was calculated."}, "sublimation": [{"change": "Mg(C7H19Si2)2(C4H10O), crystal → Mg(C7H19Si2)2(C4H10O), gas", "static_energy_kJ_per_mol": {"rev-vdW-DF2": 155.9, "r²SCAN-D4": 137.2, "r²SCAN+rVV10": 154.4, "PBE0-D4": 132.6, "range": "23.3 kJ/mol, 16% of their mean size"}, "enthalpy_at_298_K_kJ_per_mol_guessed_as_2RT_less": {"rev-vdW-DF2": 150.9, "r²SCAN-D4": 132.3, "r²SCAN+rVV10": 149.4, "PBE0-D4": 127.6, "range": "23.3 kJ/mol, 17% of their mean size"}}], "parts_of_the_first_static_energy_kJ_per_mol": {"parting_the_rigid_molecules_in_rev-vdW-DF2": 158.9, "their_relaxing_in_the_gas_in_rev-vdW-DF2": -3.0, "the_D4_term_of_r²SCAN-D4": 89.0, "the_D4_term_of_PBE0-D4": 140.2}, "in_rev-vdW-DF2": {"mean_bonds_Å": {"measured": {"Mg–O": 2.044, "Mg–C": 2.141}, "relaxed_crystal": {"Mg–O": 2.054, "Mg–C": 2.147}, "gas": {"Mg–O": 2.088, "Mg–C": 2.14}}, "crystal": {"density_g_per_cm3": 1.034, "short_contacts_between_molecules_Å": {"H···H": 2.21, "Si···H": 3.34, "C···H": 3.0}, "space_group": "C222_1", "hall_symbol": "C 2c 2", "cell_Å_and_degrees": [9.588, 16.533, 16.914, 90.0, 90.0, 90.0], "fractional_sites": "Si 0.7771 0.8717 0.1414; Si 0.7694 0.0635 0.1576; Mg 0.9153 0.0000 0.0000; O 0.1295 0.0000 0.0000; C 0.2484 0.8685 0.9958; C 0.2125 0.9420 0.0451; C 0.9122 0.7891 0.1281; C 0.7124 0.8599 0.2470; C 0.1201 0.3482 0.0775; C 0.5769 0.0636 0.1337; C 0.8520 0.1577 0.1129; C 0.7867 0.0784 0.2682; C 0.8564 0.9714 0.1193; H 0.3099 0.8849 0.9433; H 0.1532 0.8369 0.9762; H 0.3110 0.8260 0.0313; H 0.1480 0.9258 0.0965; H 0.3063 0.9734 0.0671; H 0.8672 0.7293 0.1414; H 0.0006 0.7983 0.1690; H 0.9549 0.7862 0.0676; H 0.6299 0.9039 0.2617; H 0.7983 0.8683 0.2896; H 0.1685 0.2989 0.2563; H 0.0685 0.2925 0.0987; H 0.1459 0.3394 0.0147; H 0.0426 0.3974 0.0812; H 0.5226 0.0156 0.1670; H 0.0287 0.6218 0.1500; H 0.5577 0.0533 0.0701; H 0.7951 0.2128 0.1310; H 0.8541 0.1577 0.0476; H 0.9606 0.1640 0.1338; H 0.7469 0.1384 0.2859; H 0.8966 0.0744 0.2870; H 0.7278 0.0323 0.3013; H 0.9614 0.9706 0.1475"}, "gas": {"Mg(C7H19Si2)2(C4H10O)": {"search": "The learned potential OrbMol-v2 relaxed 72 shaken starts, with any groups turned, and no other isomer tried. DFT relaxed the shape that it has in the crystal's start, and the potential's lowest. The first ended lower, by 0.5 kJ/mol.", "ligand_atoms_at_bonding_distance": "Mg has 2 C and 1 O", "dipole_D": 6.33, "structure_Å": "Si -2.254 -1.132 -2.128; Si -2.617 -0.996 1.051; Si 1.433 2.124 2.080; Si 1.519 2.322 -1.116; Mg 0.344 -0.416 0.020; O 1.675 -2.023 0.098; C 2.590 -2.943 -1.992; C 2.305 -2.971 2.280; C 1.622 -3.137 -0.840; C 2.732 -2.124 1.096; C -1.134 -1.993 -3.395; C -3.965 -1.918 -2.345; C -2.444 0.676 -2.646; C -3.402 0.721 0.979; C -1.554 -1.120 2.625; C -4.004 -2.257 1.308; C 2.006 0.939 3.447; C 2.516 3.670 2.260; C -0.330 2.675 2.483; C -0.021 3.415 -1.180; C 1.517 1.166 -2.628; C 3.030 3.434 -1.365; C -1.540 -1.328 -0.425; C 1.572 1.289 0.427; H 3.634 -2.895 -1.650; H 2.359 -2.020 -2.544; H 2.503 -3.789 -2.691; H 2.078 -4.006 1.986; H 1.416 -2.541 2.766; H 3.118 -3.002 3.022; H 0.583 -3.167 -1.197; H 1.821 -4.069 -0.287; H 2.940 -1.090 1.404; H 3.636 -2.524 0.608; H -1.538 -1.884 -4.415; H -1.063 -3.074 -3.186; H -0.110 -1.584 -3.405; H -4.731 -1.392 -1.753; H -3.969 -2.974 -2.029; H -4.281 -1.882 -3.401; H -2.905 0.734 -3.646; H -1.483 1.210 -2.696; H -3.094 1.230 -1.950; H -4.182 0.760 0.201; H -3.880 0.976 1.939; H -2.667 1.510 0.752; H -2.144 -0.913 3.534; H -0.703 -0.417 2.640; H -1.146 -2.142 2.725; H -4.540 -2.066 2.253; H -3.598 -3.282 1.357; H -4.740 -2.232 0.491; H 1.927 1.414 4.438; H 3.064 0.657 3.304; H 1.412 0.011 3.482; H 2.172 4.485 1.602; H 3.567 3.459 2.005; H 2.488 4.047 3.296; H -0.348 3.196 3.455; H -1.037 1.834 2.548; H -0.718 3.375 1.726; H 0.050 4.232 -0.443; H -0.136 3.876 -2.175; H -0.944 2.853 -0.964; H 1.468 1.731 -3.574; H 0.667 0.460 -2.642; H 2.447 0.571 -2.649; H 2.988 3.941 -2.344; H 3.961 2.844 -1.336; H 3.104 4.208 -0.587; H -1.266 -2.405 -0.335; H 2.582 0.816 0.412"}}}, "run_times": ["r²SCAN single point on a molecule, to choose its spin, in VASP (72 atoms): 55 s on 32 vCPUs (Intel Xeon).", "rev-vdW-DF2 relaxation of a crystal and its cell in VASP (144 atoms): 894 s on 16 vCPUs (Intel Xeon).", "single points on a crystal, up to r²SCAN+rVV10, in VASP (144 atoms): 384 s on 16 vCPUs (AMD EPYC).", "single points on a crystal, up to PBE0, in VASP (144 atoms): 1,940 s on 16 vCPUs (AMD EPYC).", "rev-vdW-DF2 single point on a molecule in its crystal's shape, in VASP (72 atoms): 111 s on 32 vCPUs (AMD EPYC).", "a search of a molecule's shapes, with the learned potential OrbMol-v2 (72 atoms): 345 s on 8 vCPUs (AMD EPYC).", "rev-vdW-DF2 relaxation of a molecule in VASP, 2 runs (72 atoms): 461 to 849 s each on 32 vCPUs (Intel Xeon).", "single points on a molecule, up to r²SCAN+rVV10, in VASP (72 atoms): 339 s on 32 vCPUs (AMD EPYC).", "single points on a molecule, up to PBE0, in VASP (72 atoms): 429 s on 32 vCPUs (AMD EPYC)."]}